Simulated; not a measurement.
{"formula": "Al2CS", "space_group": "I-42d", "property": "point defect", "of": {"defect": "Mg on Al's site"}, "method": {"name": "HSE06 supercell at one k-point, with the atoms held where r²SCAN left them after a search in PBEsol, and corrected for its size, with a higher spin's energy counted from its closed shell's by a second code", "program": "VASP 6.6.1, with our DFT code for the band gap and the permittivities, our DFT code for the energy of a higher spin against its closed shell, and pydefect 0.10.1 for the correction", "known_error": "Only two deep acceptors' levels were checked, which were 0.06 and 0.13 eV deeper than measured. None of those checks against measurement had a state whose energy was counted from its closed shell's by a second code, as one is here."}, "notes": ["Charges from +1 to −1 were calculated, in a supercell of 64 atoms whose images lie 10.0 Å apart. There, at one mean-value k-point, away from Γ, VASP relaxed eight defect structures with PBEsol, and then, with r²SCAN, the best at each charge that the defect held. A relaxation stops, often at its first step in the second functional, once it is predicted to gain under 4 meV more in the first or 8 meV in the second, and that gain is counted. One that runs out of steps may have up to 50 meV left. The size correction (after Kumagai and Oba) uses a static permittivity of 8.9 to 10.4 by axis.", "The remaining notes are on the crystal's structure and ground state.", "The gap in r²SCAN is typically 20 to 30% too narrow, by our tests."], "caution": "Some of these results are doubtful; see the notes after them.", "structure": {"cell": {"a": 5.015, "c": 9.68}, "sites": [["Al", "8d", 0.1762, 0.25, 0.125], ["C", "4a", 0, 0, 0], ["S", "4b", 0, 0, 0.5]], "relaxed_in": "r²SCAN", "starting_structure": "a calculated one from the Open Quantum Materials Database"}, "values": {"host_band_gap_eV": 2.52, "stable_charges": [1, 0, -1], "transition_levels": [{"charges": "+1/0", "above_valence_band_eV": 0.35, "below_conduction_band_eV": 2.17}, {"charges": "0/-1", "above_valence_band_eV": 0.94, "below_conduction_band_eV": 1.58}]}, "ground_state": {"method": "r²SCAN", "program": "our DFT code", "energy_above_hull_meV_per_atom": 0, "magnetic_order": "none"}, "notes_on_the_results": {"notes": ["VASP then ran HSE06 on four of the defect's structures and on the perfect cell, with the atoms held. Those are the states that were stable in r²SCAN or might become so, and the hybrid hasn't tested any other charge. The valence-band top is the perfect cell's highest level, moved by r²SCAN's step from its k-point to the true top, and the gap of 2.5 eV is HSE06's by our DFT code.", "As the Fermi level rises through the gap, the defect's charge goes from +1 to 0, then −1. (+1/0) lies 0.35 eV above the valence-band top and 2.17 eV below the conduction-band bottom. (0/−1) lies 0.94 eV above the valence-band top and 1.58 eV below the conduction-band bottom.", "At a charge of −1, it has 2 C at 2.10 Å and 2 S at 2.48 Å, where Al had 2 C at 1.95 Å and 2 S at 2.38 Å. At a charge of 0, with one unpaired electron and 56% of the atoms' spin on one C, it has 2 C at 2.10 to 2.21 Å and 2 S at 2.44 Å, where Al had 2 C at 1.95 Å and 2 S at 2.38 Å. At a charge of +1, with two unpaired electrons and 54% of the atoms' spin on two C, it has 2 C at 2.19 Å and 2 S at 2.44 Å, where Al had 2 C at 1.95 Å and 2 S at 2.38 Å.", "Where a closed shell's last filled and first empty orbitals lay close in energy and were at least partly localised, our DFT code relaxed it in r²SCAN both without spin and as a triplet. For the charge of +1, where they lay 0.14 eV apart, the triplet was then relaxed in VASP too, and there it lies 0.77 eV lower than the closed shell once the spread carriers have moved with the band edges (0.31 eV lower before), and so takes its place. Our DFT code then ran HSE06 on both spins, each held at its own structure in r²SCAN. The higher spin's energy is VASP's for the closed shell plus our DFT code's difference, and its atoms' spins are our DFT code's, by Hirshfeld's partition. In HSE06 the triplet at +1 is 0.52 eV lower than the closed shell, and takes its place. No state with opposed spins and no net moment was sought.", "Each charge's spin was chosen at a k-point that splits degenerate levels, and in PBEsol unless another came close there or a triplet was run as above, so a higher one may be the true one. Only the nearest neighbours are listed, so longer bonds may be left out.", "HSE06 often makes so wide a gap too narrow, by a few tenths of an eV or, in the widest, by over 2 eV, so levels may lie further from one edge or both than is given, and one just inside the true gap may be missed."]}, "run_times": {"this_property": ["Our DFT code, r²SCAN single point (8 atoms, 75 k-points): 3 s on 4 vCPUs (AMD EPYC 9R45).", "Our DFT code, HSE06 single point with band energies (8 atoms, 75 k-points, bands at 2 k-points): 16 s on 16 vCPUs (Intel Xeon).", "Our DFT code, r²SCAN single point with band energies (8 atoms, 147 k-points, bands at 4 k-points): 3 s on 4 vCPUs (AMD EPYC 9R45).", "Our DFT code, r²SCAN DFPT Γ-point phonons, permittivity and Born charges with their ground state (8 atoms, 128 k-points, further k-points of its own for the field's response): 12 s on 16 vCPUs (Intel Xeon).", "pydefect, finite-size charge corrections, 18 runs: 2 to 5 s each on 4 vCPUs, summing to 52 s.", "Our DFT code, r²SCAN relaxation of a supercell's atoms, to compare its spins, 2 runs (64 atoms, 1 k-point): 15 s (1 step) and 67 s (spin-polarised, 3 steps) on 4 vCPUs (Intel Xeon).", "Our DFT code, HSE06 single point of a supercell, to compare its spins, 2 runs (64 atoms, 1 k-point): 1.9 min and 3.2 min (spin-polarised) on 4 vCPUs (Intel Xeon).", "Its runs, timed or not, include those on the perfect crystal, and the semilocal search for the defect's structures."]}}